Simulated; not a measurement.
{"formula": "RbTlHg2Se4", "space_group": "I222", "property": "relaxed structure and formation energy", "method": {"name": "r²SCAN+rVV10", "program": "dft"}, "notes": ["A learned potential took the relaxation's first steps, and DFT finished it. No distortion of lower symmetry was looked for, except any that an order of spins or orbitals brings, so the crystal may be unstable against one.", "The values with spin–orbit coupling rest on a further run, with no atom moved. All the others leave it out.", "The hull is built from a list of measured and predicted phases of these elements, in the same method. Most of those were relaxed by a learned potential and then loosely by DFT, which in a few left the potential's cell as it was.", "Without spin–orbit coupling, which lowers free atoms of Tl, Pb, Bi and Po, the cohesive energy is too high.", "Our list of phases has no other structure of this formula, so none was compared.", "The gap in r²SCAN+rVV10 is typically 20 to 30% too narrow, by our tests."], "values": {"formation_energy_eV_per_atom": -0.524, "energy_above_hull_meV_per_atom": 10, "cohesive_energy_eV_per_atom": 2.46, "band_gap_eV": 1.45, "gap_is_direct": false, "least_direct_gap_eV": 1.56, "density_g_per_cm3": 6.62, "volume_Å3_per_atom": 31.55, "magnetic_order": "none", "formation_energy_with_spin_orbit_eV_per_atom": -0.528, "band_gap_with_spin_orbit_eV": 1.4, "least_direct_gap_with_spin_orbit_eV": 1.51, "dimensions_of_bonding": 3, "is_polar": false, "nearest_neighbours_Å": {"Hg–Se": 2.48, "Tl–Se": 2.68, "Rb–Se": 3.57}, "neighbours": {"Rb": "8 Se (4 at 3.57 and 4 at 3.59 Å)", "Tl": "4 Se at 2.68 Å [TlSe₄ tetrahedron]", "Hg": "4 Se (2 at 2.48 and 2 at 3.26 Å, the nearest two 177° apart) and 1 Hg at 3.19 Å [HgSe₄, with angles of 84, 97, 135 and 177°]", "Se": "2 Hg at 2.48 and 3.26 Å, 1 Tl at 2.68 Å and 2 Rb at 3.57 and 3.59 Å"}, "shortest_distances_of_other_pairs_Å": {"Tl–Hg": 3.85}, "lowest_mixture_of_other_formulas": [{"formula": "HgSe", "space_group": "P3_221", "share_of_atoms": 0.5, "formation_energy_eV_per_atom": -0.254, "structure_is_from": "the Materials Project"}, {"formula": "RbTlSe2", "space_group": "I4/mcm", "share_of_atoms": 0.5, "formation_energy_eV_per_atom": -0.816, "structure_is_by_analogy": true}], "energy_above_that_mixture_meV_per_atom": 10}, "structure": {"cell": {"a": 6.996, "b": 8.231, "c": 8.766}, "sites": [["Rb", "2a", 0, 0, 0], ["Tl", "2c", 0, 0, 0.5], ["Hg", "4j", 0, 0.5, 0.1822], ["Se", "8k", 0.2231, 0.187, 0.3247]], "relaxed_in": "r²SCAN+rVV10", "before_relaxation": {"source": "a calculated one from the Alexandria database", "space_group": "I222", "cell": {"a": 7.059, "b": 8.485, "c": 9.269}, "sites": [["Rb", "2a", 0, 0, 0], ["Tl", "2c", 0, 0, 0.5], ["Hg", "4j", 0, 0.5, 0.1802], ["Se", "8k", 0.2209, 0.1821, 0.3271]]}}, "notes_on_the_results": {"notes": ["Through its 4 Se, Tl shares corners with 8 Hg. Through its 4 Se, Hg shares corners with 4 Tl and 4 Hg (Hg–Se–Hg 149°). That count leaves out Rb.", "The formation energy is relative to bcc Rb, hcp Tl, solid Hg and trigonal Se.", "The HgSe in the mixture lies 24 meV per atom below its usual form, which is in space group F-43m (COD 9000047).", "The relaxed crystal is itself among the listed phases, one from Alexandria.", "No moments survive from a start with parallel spins.", "The band gap is indirect, from a point near k = (0.5, 0, 0) to Γ. The least direct gap lies at Γ. Here k is in the reciprocal axes of the conventional cell."], "on_the_method": {"known_error": "On compounds with a large volume per atom in our tests, it missed measured formation enthalpies by 0.06 eV per atom and volumes by 1.7% on average. Its competing phases and elements may have used any of our builds. Put on one zero, their energies agreed within 0.13 meV per atom in nine of ten, but about one magnetic run in fifty ended in another state."}}, "run_times": {"relaxation_and_ground_state": ["The learned potential PET-MAD, first guess at the structure, which DFT may not use (8 atoms): 15 s on 4 vCPUs (AMD EPYC).", "r²SCAN+rVV10 single point, 3 runs (8 atoms): from 9 s (3×3×3 k-mesh) to 16 s (144 k-points) on 4 vCPUs, summing to 35 s.", "r²SCAN+rVV10 relaxation (8 atoms, 45 k-points, 6 steps): 26 s on 4 vCPUs (AMD EPYC).", "r²SCAN+rVV10 single point with band energies, 3 runs (8 atoms, 45 k-points): from 8 s to 15 s (both of those: bands at 15 k-points) on 4 vCPUs, summing to 37 s.", "r²SCAN+rVV10+SOC single point with band energies (8 atoms, 3×3×3 k-mesh, bands at 10 k-points): 9 s on 16 vCPUs (AMD EPYC).", "Together these used 9.9 vCPU-minutes."]}}